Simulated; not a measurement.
{"material": "amorphous SiO₂/largely crystalline HfO₂ with an oxide layer of 75% Li and 25% Ga", "family": "dipole layers between amorphous silica and largely crystalline hafnia", "design": {"dopant": "Li", "codopant": "Ga", "share": 25}, "added_cations_1e14_per_cm2": {"Ga": 1.81, "Li": 5.44}, "method": "Learned potentials made this structure. NEP89 quenched the two films, and PET-MAD relaxed them, and then, with every mass set to 25 u, melted the middle of the stack at 5000 K, held it at 3200 K for 4.5 ps, cooled it to 1400 K in 9 ps and then to 100 K, and relaxed it. r²SCAN at 500 eV (PAW, Γ point, dipole correction) then relaxed it for up to 12 steps, towards 0.12 eV/Å. Atoms tagged 0 stayed where the potentials put them, and those tagged 2 moved as one body. The undoped stacks' and crystalline oxides' values were calculated beforehand in the DFT code, with the same PAW files. A threshold shift is the vacuum step of a blank, which is the same stack with a layer of HfO₂, less this stack's.", "check_against_measurements": "This method missed its check: for six elements, differences between mean shifts were 0.32 V off, where 0.25 was allowed and predicting no change gives 0.44. That supports a large change's direction, and not its size. The other quantities are unchecked. No measured shift was compared for Ga. No measured shift was compared for Li.", "limits": "There is no silicon channel, gate metal or fixed charge, and the layer was put at the interface by hand. The potentials have no explicit long-range electrostatics. PET-MAD's energies favour large dipoles more than r²SCAN's do, so it probably exaggerates differences between layers. The slab's free faces can set its gap. The melt's height is fixed by an assumed volume for each oxide, which the added thickness mostly repeats.", "note": "This is one small glass. Its step scatters from glass to glass by 0.6 to 1.2 V, depending on the layer, so only the mean of many is a prediction. A state's shares are as the DFT code divides it among the atoms, and another division would give other shares.", "zero_of_the_shifts": "The blank only adds HfO₂ to HfO₂, which should shift nothing, yet its vacuum step lies 0.26 ± 0.05 V from that of the stack with no layer, for an unknown cause. So the zero of these shifts is unsure by about that much, and those from the blank were mostly more negative than the measured ones.", "threshold_shift_of_all_cells_V": {"mean": -0.715, "standard_error": 0.075, "cells": 126, "mean_from_the_stack_with_no_layer": -0.449}, "r2SCAN": {"vacuum_step_hafnia_less_silica_eV": -0.659, "slab_gap_eV": 4.131, "highest_filled_state_shares": {"Si": 0.05, "O": 0.94, "Hf": 0.0, "Li": 0.01, "Ga": 0.0}, "lowest_empty_state_shares": {"Si": 0.0, "O": 0.4, "Hf": 0.59, "Li": 0.0, "Ga": 0.0}, "threshold_shift_V": -0.946, "largest_force_left_eV_per_angstrom": 0.105, "dopants": {"Ga": {"effective_coordination_number": 4.31, "oxygen_bond_angstrom": 1.887, "share_of_its_oxygens_on_Si": 0.56, "share_of_its_oxygens_on_Hf": 0.56}, "Li": {"effective_coordination_number": 2.77, "oxygen_bond_angstrom": 1.953, "share_of_its_oxygens_on_Si": 0.71, "share_of_its_oxygens_on_Hf": 0.35}}, "Si_O_Si_bridges": 42, "oxygens_on_one_Si": 12, "O_O_bonds": 0}, "structure_from_the_learned_potentials": {"cell_angstrom": [10.5, 10.5, 28.0], "elements": "Si Si O O Si O O Si O Si Si Si O O O O Si Si O O O O Si O O O O O Si O Si O O O O O Si O Si O Si O O O O O O O O O Si O Si Si Si Si O Si O O O O O Si Si O O O O O O Si O Hf O Hf O O O O O O O O O Hf O Hf Hf O O O O O O Hf Hf O Hf Hf O O O O O O Hf Hf O Hf Hf Hf O O Hf O Hf O O Hf O Hf O O Hf Hf O Hf O O O O O O Hf O O O O Hf O Hf O O Li O O Ga O Li O O Li Li Ga O Li Li", "tags": "01100001000110100010110101011010010101101011100000010111000111101101010122212111112121121221121211112112222111212221222222221211222111221122111111111111111111", "positions_angstrom": [[4.136, 7.156, 6.575], [7.464, 10.213, 12.845], [7.657, 4.261, 11.413], [8.192, 3.64, 8.893], [0.783, 10.255, 6.227], [3.46, 0.611, 9.259], [5.888, 6.121, 8.794], [4.187, 6.187, 11.876], [10.328, 5.417, 8.172], [1.398, 2.364, 6.72], [1.23, 7.497, 6.146], [6.705, 8.906, 15.237], [8.372, 9.564, 11.58], [1.045, 3.868, 6.296], [2.601, 2.792, 10.341], [9.166, 0.664, 9.092], [3.33, 0.616, 7.652], [4.938, 7.411, 9.19], [3.337, 6.546, 13.184], [4.761, 0.127, 7.112], [4.599, 1.771, 13.737], [5.683, 5.776, 12.37], [5.347, 4.935, 7.771], [3.283, 0.456, 11.752], [4.253, 4.158, 8.681], [7.63, 9.013, 13.933], [7.31, 9.97, 7.328], [1.282, 6.626, 10.222], [8.878, 8.062, 11.073], [4.71, 5.647, 6.456], [8.836, 3.945, 10.346], [0.608, 2.029, 8.101], [0.932, 1.259, 5.591], [1.054, 0.718, 10.357], [3.703, 7.352, 8.134], [3.537, 5.003, 11.038], [5.804, 9.42, 7.396], [5.179, 2.864, 10.927], [7.328, 5.708, 12.171], [8.168, 1.87, 6.946], [10.434, 1.559, 9.535], [9.794, 10.191, 6.823], [7.9, 1.118, 13.63], [5.89, 10.365, 12.383], [0.863, 5.208, 12.671], [0.265, 6.257, 5.703], [1.03, 7.616, 7.775], [5.348, 8.243, 6.328], [2.071, 10.156, 7.245], [5.714, 8.797, 8.9], [7.937, 3.423, 7.32], [9.861, 2.692, 10.561], [8.584, 0.428, 7.57], [2.619, 1.194, 10.501], [4.021, 3.654, 10.25], [0.306, 6.115, 11.517], [6.418, 3.913, 7.143], [10.377, 4.962, 6.61], [2.784, 7.264, 5.718], [4.292, 7.418, 10.695], [10.102, 7.499, 12.02], [9.773, 5.258, 10.593], [7.98, 1.372, 16.497], [0.256, 6.779, 8.94], [4.399, 0.356, 12.922], [7.641, 7.013, 11.219], [2.973, 2.084, 7.022], [9.552, 7.804, 9.541], [0.846, 8.879, 5.376], [6.771, 3.201, 15.163], [8.918, 4.305, 6.365], [8.045, 2.148, 14.995], [3.785, 0.132, 22.56], [10.404, 7.129, 21.097], [6.271, 1.88, 20.797], [8.832, 5.366, 18.424], [6.268, 5.379, 20.804], [5.148, 1.852, 16.937], [4.89, 5.354, 16.955], [0.151, 1.867, 17.074], [7.886, 5.724, 13.637], [10.156, 7.098, 18.873], [1.019, 8.878, 20.804], [2.388, 7.175, 18.712], [1.017, 5.38, 20.81], [1.036, 7.201, 17.087], [9.356, 3.062, 14.862], [2.492, 1.88, 22.189], [6.301, 0.138, 17.434], [9.033, 3.628, 22.565], [8.994, 1.885, 20.601], [3.69, 9.973, 14.105], [7.777, 0.123, 18.742], [3.747, 1.887, 20.605], [7.416, 5.443, 16.84], [10.404, 3.63, 21.094], [3.617, 1.856, 18.445], [2.142, 5.472, 17.01], [0.926, 3.826, 16.772], [9.049, 1.874, 18.397], [6.269, 8.879, 20.801], [10.288, 8.96, 17.0], [10.238, 0.114, 18.947], [3.745, 8.878, 20.608], [3.782, 3.629, 22.563], [8.991, 5.379, 20.608], [2.49, 5.378, 22.193], [3.521, 8.848, 18.553], [5.127, 8.904, 17.392], [8.89, 8.844, 18.463], [2.49, 8.878, 22.192], [1.107, 0.059, 17.327], [9.033, 0.132, 22.555], [9.032, 7.129, 22.567], [7.74, 8.878, 22.189], [10.116, 3.686, 18.897], [10.408, 0.13, 21.088], [6.592, 3.628, 22.614], [3.742, 5.379, 20.607], [7.741, 1.88, 22.185], [3.782, 7.129, 22.562], [5.157, 0.13, 21.09], [6.594, 0.131, 22.614], [1.342, 3.628, 22.62], [3.478, 5.32, 18.482], [7.739, 5.378, 22.192], [7.657, 7.176, 18.678], [6.177, 3.749, 17.054], [1.344, 0.13, 22.615], [1.342, 7.132, 22.624], [6.591, 7.13, 22.617], [2.37, 3.424, 18.278], [7.665, 3.443, 18.36], [2.406, 0.139, 18.841], [5.154, 3.629, 21.089], [8.994, 8.876, 20.606], [4.958, 0.258, 18.996], [4.872, 6.984, 18.972], [1.02, 1.881, 20.801], [5.154, 7.127, 21.091], [1.39, 7.154, 15.094], [6.129, 7.05, 17.343], [7.53, 8.874, 16.698], [4.883, 3.606, 18.891], [2.82, 8.45, 14.816], [1.597, 4.052, 14.918], [5.915, 10.338, 15.398], [4.156, 0.914, 15.341], [5.895, 7.522, 15.294], [5.795, 2.839, 12.62], [2.327, 8.919, 16.851], [10.101, 5.411, 16.822], [2.52, 8.023, 9.848], [6.128, 6.0, 14.326], [1.91, 5.716, 14.137], [2.751, 1.188, 16.512], [0.215, 3.547, 13.689], [8.578, 4.912, 15.138]]}, "structure_after_r2SCAN": {"cell_angstrom": [10.5, 10.5, 28.0], "elements": "Si Si O O Si O O Si O Si Si Si O O O O Si Si O O O O Si O O O O O Si O Si O O O O O Si O Si O Si O O O O O O O O O Si O Si Si Si Si O Si O O O O O Si Si O O O O O O Si O Hf O Hf O O O O O O O O O Hf O Hf Hf O O O O O O Hf Hf O Hf Hf O O O O O O Hf Hf O Hf Hf Hf O O Hf O Hf O O Hf O Hf O O Hf Hf O Hf O O O O O O Hf O O O O Hf O Hf O O Li O O Ga O Li O O Li Li Ga O Li Li", "tags": "01100001000110100010110101011010010101101011100000010111000111101101010122212111112121121221121211112112222111212221222222221211222111221122111111111111111111", "positions_angstrom": [[4.136, 7.156, 6.575], [7.578, 10.109, 12.629], [7.657, 4.194, 11.386], [8.192, 3.64, 8.893], [0.783, 10.255, 6.227], [3.46, 0.611, 9.259], [5.888, 6.121, 8.794], [4.335, 6.146, 11.882], [10.328, 5.417, 8.172], [1.398, 2.364, 6.72], [1.23, 7.497, 6.146], [7.047, 8.656, 15.017], [8.481, 9.536, 11.356], [1.045, 3.868, 6.296], [2.641, 2.779, 10.388], [9.166, 0.664, 9.092], [3.33, 0.616, 7.652], [4.938, 7.411, 9.19], [3.452, 6.539, 13.15], [4.761, 0.127, 7.112], [4.837, 1.611, 13.591], [5.809, 5.734, 12.412], [5.347, 4.935, 7.771], [3.313, 0.393, 11.722], [4.253, 4.158, 8.681], [7.825, 8.85, 13.634], [7.31, 9.97, 7.328], [1.301, 6.582, 10.2], [8.934, 8.001, 11.018], [4.71, 5.647, 6.456], [8.853, 3.908, 10.338], [0.608, 2.029, 8.101], [0.932, 1.259, 5.591], [1.07, 0.707, 10.358], [3.703, 7.352, 8.134], [3.689, 4.939, 11.081], [5.804, 9.42, 7.396], [5.25, 2.74, 10.809], [7.438, 5.663, 12.148], [8.168, 1.87, 6.946], [10.447, 1.537, 9.529], [9.794, 10.191, 6.823], [8.046, 0.988, 13.399], [6.011, 10.237, 12.148], [0.98, 5.121, 12.594], [0.265, 6.257, 5.703], [1.03, 7.616, 7.775], [5.348, 8.243, 6.328], [2.071, 10.156, 7.245], [5.714, 8.797, 8.9], [7.937, 3.423, 7.32], [9.888, 2.672, 10.554], [8.584, 0.428, 7.57], [2.635, 1.178, 10.507], [4.084, 3.6, 10.237], [0.346, 6.051, 11.503], [6.418, 3.913, 7.143], [10.377, 4.962, 6.61], [2.784, 7.264, 5.718], [4.352, 7.385, 10.712], [10.148, 7.444, 11.981], [9.777, 5.224, 10.599], [8.291, 1.28, 16.252], [0.256, 6.779, 8.94], [4.551, 0.23, 12.759], [7.69, 6.966, 11.178], [2.973, 2.084, 7.022], [9.566, 7.776, 9.493], [0.846, 8.879, 5.376], [7.025, 3.062, 14.9], [8.918, 4.305, 6.365], [8.303, 2.025, 14.72], [4.31, -0.13, 22.336], [10.93, 6.868, 20.872], [6.796, 1.618, 20.572], [9.317, 5.106, 18.218], [6.794, 5.118, 20.58], [5.57, 1.607, 16.726], [5.387, 5.083, 16.714], [0.566, 1.613, 16.807], [8.13, 5.627, 13.548], [10.656, 6.844, 18.665], [1.545, 8.616, 20.58], [2.901, 6.902, 18.529], [1.543, 5.119, 20.586], [1.493, 6.95, 16.94], [9.621, 2.891, 14.523], [3.017, 1.619, 21.964], [6.762, -0.091, 17.207], [9.559, 3.367, 22.341], [9.52, 1.624, 20.377], [3.958, 9.783, 13.943], [8.282, -0.114, 18.471], [4.273, 1.625, 20.38], [7.902, 5.172, 16.65], [10.93, 3.368, 20.869], [4.09, 1.601, 18.256], [2.646, 5.236, 16.768], [1.422, 3.569, 16.632], [9.525, 1.637, 18.171], [6.795, 8.617, 20.577], [10.749, 8.723, 16.804], [10.739, -0.115, 18.732], [4.271, 8.616, 20.384], [4.308, 3.368, 22.339], [9.517, 5.117, 20.384], [3.016, 5.117, 21.969], [3.997, 8.591, 18.343], [5.632, 8.648, 17.241], [9.368, 8.609, 18.244], [3.016, 8.616, 21.968], [1.578, -0.188, 17.122], [9.559, -0.129, 22.331], [9.557, 6.868, 22.342], [8.265, 8.616, 21.965], [10.64, 3.422, 18.663], [10.933, -0.132, 20.864], [7.118, 3.367, 22.39], [4.268, 5.117, 20.382], [8.267, 1.619, 21.961], [4.308, 6.867, 22.337], [5.683, -0.131, 20.866], [7.12, -0.13, 22.39], [1.868, 3.366, 22.396], [3.986, 5.072, 18.255], [8.265, 5.117, 21.967], [8.164, 6.949, 18.44], [6.661, 3.476, 16.883], [1.87, -0.131, 22.39], [1.867, 6.87, 22.4], [7.117, 6.868, 22.393], [2.872, 3.199, 18.106], [8.168, 3.211, 18.204], [2.893, -0.117, 18.639], [5.679, 3.368, 20.865], [9.519, 8.614, 20.382], [5.463, 0.035, 18.778], [5.388, 6.696, 18.751], [1.545, 1.62, 20.577], [5.68, 6.866, 20.866], [1.579, 6.954, 14.959], [6.622, 6.792, 17.134], [7.979, 8.664, 16.408], [5.392, 3.349, 18.673], [3.103, 8.157, 14.483], [1.928, 3.808, 14.712], [6.236, 10.08, 15.208], [4.558, 0.681, 15.184], [6.275, 7.258, 15.117], [6.008, 2.722, 12.464], [2.793, 8.661, 16.662], [10.583, 5.129, 16.643], [2.536, 7.982, 9.959], [6.413, 5.555, 14.415], [2.108, 5.516, 14.033], [3.159, 0.994, 16.343], [0.56, 3.299, 13.469], [9.059, 4.783, 14.916]]}, "run_times": ["melt and quench of 2 cells with the learned potential PET-MAD, 64 runs (158 atoms): 2,067 to 6,569 s each on 4 vCPUs (AMD EPYC, Intel Xeon).", "r²SCAN relaxation, 126 runs (158 atoms): 96 to 869 s each on 16 vCPUs (AMD EPYC, Intel Xeon).", "HSE06 single point, 4 runs (158 atoms): 362 to 880 s each on 16 vCPUs (AMD EPYC, Intel Xeon)."]}